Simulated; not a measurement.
{"formula": "Rh5Sn3", "space_group": "Pbam", "property": "plasma frequency and Fermi velocity", "method": {"name": "r²SCAN", "program": "The DFT code and BoltzTraP2 26.3.1", "known_error": "In our tests on 28 metals, its plasma frequencies missed the measured ones by 13% in the median and were mostly too high, most of all in the magnets Fe and FeSn, at 1.7 and 2.6 times the measured."}, "notes": ["BoltzTraP2 interpolated the bands from 360 irreducible k-points. The sums over the Fermi surface are at 300 K, without spin–orbit coupling. The plasma frequency is Drude's, unscreened. All electrons are taken to have one mean free path λ, which isn't calculated. Correlations that make electrons heavier are left out."], "values": {"plasma_frequency_eV": 2.18, "rms_fermi_velocity_1e5_m_per_s": 2.03, "resistivity_times_mean_free_path_1e-16_ohm_m2": 23.0, "lowest_plasma_frequency_eV": 1.99, "highest_plasma_frequency_eV": 2.44, "resistivity_times_mean_free_path_along_best_axis_1e-16_ohm_m2": 20.4, "resistivity_times_mean_free_path_along_worst_axis_1e-16_ohm_m2": 24.8}, "structure": {"cell": {"a": 5.601, "b": 10.955, "c": 4.169}, "sites": [["Rh", "2a", 0, 0, 0], ["Rh", "4g", 0.087, 0.261, 0], ["Rh", "4h", 0.1872, 0.6076, 0.5], ["Sn", "2c", 0, 0.5, 0], ["Sn", "4h", 0.1567, 0.8544, 0.5]], "relaxed_in": "r²SCAN", "starting_structure": "a calculated one, made by putting other elements into a structure from the Materials Project or the Crystallography Open Database and relaxing it with the learned potential PET-OMat"}, "ground_state": {"method": "r²SCAN", "program": "dft", "energy_above_hull_meV_per_atom": 4, "magnetic_order": "none"}, "notes_on_the_results": {"notes": ["The plasma frequency is 2.44 eV along b, 2.08 along c and 1.99 along a, with a root mean square of 2.18. On their own k-mesh, these sums have 0.70 states per eV and atom at the Fermi level.", "The resistivity times λ is 20.4 × 10⁻¹⁶ Ω m² along b, 24.3 along c and 24.8 along a, with a harmonic mean of 23.0."]}, "run_times": {"this_property": ["r²SCAN single point with band energies, 5 runs (16 atoms, 180 k-points): from 15 s (bands at 64 k-points) to 31 s (bands at 150 k-points) on 16 vCPUs, summing to 1.9 min.", "BoltzTraP2, band interpolation and Boltzmann transport, 3 runs (16 atoms, 8 bands): from 3 s (64 irreducible k-points) to 3 s (360 irreducible k-points) on 4 vCPUs (Intel Xeon), summing to 9 s.", "Together these used 30 vCPU-minutes."]}}